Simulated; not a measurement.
{"what": "Modifying a surface, as before an etch: added HF, on bare Si(100), with buckled dimers (p(2×2))", "coverage": "8 HF molecules in the cell, which is 6.8 per nm², or 1 for each (1×1) cell of the unreconstructed face", "series": "The coverage changes, through 1, 2, 4, 6 and 8 in the cell.", "method": "Plane-wave PAW DFT in our DFT code, with a smooth cutoff centred on 570 eV, a Γ-centred 3×3 mesh, a dipole correction, and Gaussian smearing of 0.02 eV, extrapolated to zero. Slabs and gases were relaxed in r²SCAN+rVV10. RPBE, rev-vdW-DF2 and HSE06 are single points on the r²SCAN+rVV10 structures and lattice, and of those only rev-vdW-DF2 has dispersion. The cell keeps the untreated lattice, so a modified layer can be strained. Energies have no zero-point, thermal or spin–orbit terms, and none is a barrier. Each slab's energy had a search for lower electronic states, spin-polarised ones included (a lighter one in HSE06). Each gas is the lowest of a few shapes, in each functional's own lowest spin, which needn't be the measured ground state.", "starting_surface": "H₁₆Si₅₆, over 118.2 Å². The slab was cut from the bulk crystal, with 7 atomic layers and an H-capped back. The lowest 2 layers and their H are held. The p(2×2) buckling stands in for the real face's closely related c(4×2).", "search": "Basin hopping with short anneals, on the learned potentials PET-MAD-XS and PET-MAD-S (1.6), which have no spin, tried 16,973 structures, with the added atoms on the surface, in its bonds and beneath it. From the lowest, 400 more were tried on another learned potential. The lowest structures on like materials and with other added elements were also tried here, first on a learned potential. The surface's own atoms could move, but none was added or lost. A structure didn't count if a molecule had come off (but for a hydride that hydrogen bonds hold), if two like added atoms had bonded, if one lay among the held atoms, or if it stood over 6 Å above the starting top. DFT calculated 20 of them and relaxed 12, with PET-MAD-S choosing the optimiser's steps. The lowest in this cell needn't be the real surface's form, nor one that it can reach.", "known_errors": "This kind's check against measurements passed for structures, and missed for energies and levels. In r²SCAN+rVV10, 25 bond lengths of adatoms on metals, Si and Ge were off by a mean 1.3% (0.03 Å), and the commonest site was right in all 30 layers, though for I on Ni(100) the lowest structure was a rebuilt one, and not the measured overlayer. It overbound H, O, Cl and I on metals by a mean 12% of the bond to the free atom (0.41 eV in 14 cases, against a mark of 8%), and by 28% in the four with a halogen. On those 14, rev-vdW-DF2 erred by 12% and RPBE by 5%. They take the lowest calculated coverage, which can be below the measured one. In r²SCAN+rVV10, eight changes of a work function, ionisation energy or electron affinity were off by a mean 38% (0.51 eV, against a mark of 25%), and 11 of 12 measured signs were right. The largest error was 87% (2.6 eV), for O on diamond, where the search found a rebuilt layer that the real surface needn't have. No binding energy was checked on a semiconductor. Against nine measured enthalpies of reactions among main-group gases, the bare electronic energies were off by a mean 2% (0.16 eV) in r²SCAN+rVV10, 8% in RPBE, 5% in rev-vdW-DF2 and 2% in HSE06. Against four of tungsten's fluorides, which also lack spin–orbit coupling, r²SCAN+rVV10 overbound by a mean 7% (0.9 eV). Removal energies haven't been checked against measurements, and aren't etch rates. They can jump by several eV between coverages, with how well the hole heals. Of about 1,600 whose remaining atoms another calculation also reached, a fifth were over 10% lower with the rest in its lowest known form. RPBE's removal energies can be far below the others'. In one test each on Si, TiN and HfO₂, relaxing the slabs in RPBE at its own volume raised them by 1, 5 and 19% (up to 0.65 eV), which closed under a fifth of that difference. A second search, twice as hard and from another seed, ended over 0.05 eV a cell above or below the first in 3 of 78 plain overlayers, and in 33 of 76 rebuilt layers. Those 33 differed by a median 3% of the mean reaction energy (0.04 eV), and four by over 10%. On the same structures and one k-point, VASP differed from our DFT code by a mean 0.7% in both 173 reaction energies (0.01 eV) and 100 removal energies (0.03 eV). Lower structures can still have been missed. A rebuilt layer's shift of levels depends on the structure that its search ended in, which all the methods share. In 76 such layers a second search moved it by a mean 22% (0.24 eV) in r²SCAN+rVV10, and by up to 2 eV, with a change of sign. It moved 78 plain overlayers' shifts by a mean 4%, and seven of those by 0.05 to 0.5 eV.", "lowest_structure_in_r²SCAN+rVV10": "Back bonds broken in the cell: 6. Added atoms that lie beneath a neighbour: 0. Atoms other than H, N, O, S and halogens that lie over 1.2 Å from the starting places that they best match: 2 Si (up to 4.7 Å; 2 lifted by over 1.5 Å, and at most 2.6). Still whole: 0 of the 8 HF. New bonds among the surface's own atoms: 2 Si–Si.", "reaction_energies_eV (negative is downhill)": [{"reaction": "HF(g) → HF(surface, split or whole)", "mean_from_the_starting_surface": {"r²SCAN+rVV10": -2.4, "RPBE": -1.9, "rev-vdW-DF2": -2.16, "HSE06": -2.2}, "methods_on_its_sign": "they agree", "mean_from_6_to_8_in_the_cell": {"r²SCAN+rVV10": -1.49, "RPBE": -1.38, "rev-vdW-DF2": -1.37, "HSE06": -1.43}}], "taking_off_an_atom": {"about": "The energy to take one atom of the surface into the gas, alone or with ligands from within 5 Å. PET-MAD-S ranked up to 12 unlike atoms that have enough within that reach, mostly with only their own and the nearest others, and DFT relaxed what the easiest of those left behind. That had no further search, so each value is an upper bound on its reaction's energy in this cell. A lone atom was taken from a modified site. Bonds and moves are net changes, since a like atom can drop into the hole. Only these products were tried.", "from_this_surface": [{"leaves_as": "SiF₃(g)", "its_unpaired_electrons_in_r²SCAN+rVV10": 1, "energy_eV": {"r²SCAN+rVV10": 3.22, "RPBE": 2.71, "rev-vdW-DF2": 3.17, "HSE06": 3.06}, "methods_on_the_sign": "they agree", "bonds_cut": {"Si–Si": 1}, "its_ligands": "It had 3 of its 3 ligands already.", "atoms_tried": 12, "largest_move_of_the_rest_Å": 0.04}, {"leaves_as": "SiF₂(g)", "its_unpaired_electrons_in_r²SCAN+rVV10": 0, "energy_eV": {"r²SCAN+rVV10": 2.4, "RPBE": 1.64, "rev-vdW-DF2": 1.97, "HSE06": 2.06}, "methods_on_the_sign": "they agree", "bonds_cut": {"Si–Si": 1, "Si–F": 1}, "net_bonds_gained_by_the_rest": {"Si–F": 1}, "its_ligands": "It had 2 of its 2 ligands already.", "atoms_tried": 12, "largest_move_of_the_rest_Å": 1.83}, {"leaves_as": "SiF₄(g)", "its_unpaired_electrons_in_r²SCAN+rVV10": 0, "energy_eV": {"r²SCAN+rVV10": 2.56, "RPBE": 2.13, "rev-vdW-DF2": 2.57, "HSE06": 2.41}, "methods_on_the_sign": "they agree", "bonds_cut": {"Si–Si": 1, "Si–F": 1}, "its_ligands": "It had 3 of its 4 ligands, and took 1 from other atoms.", "atoms_tried": 9, "largest_move_of_the_rest_Å": 0.12}], "from_the_starting_surface": [{"leaves_as": "Si(g)", "its_unpaired_electrons_in_r²SCAN+rVV10": 2, "energy_eV": {"r²SCAN+rVV10": 6.2, "RPBE": 5.56, "rev-vdW-DF2": 5.83, "HSE06": 6.2}, "methods_on_the_sign": "they agree", "bonds_cut": {"Si–Si": 3}, "atoms_tried": 4, "largest_move_of_the_rest_Å": 0.83}]}, "the_modified_layer": {"about": "All in r²SCAN+rVV10, as means over each group. For the surface's own atoms, two numbers are the values before and after the modification. Bonds are judged by distance. A back bond joins two of the starting surface's atoms, other than H and terminal groups, and counts as broken once it's 25% longer or another atom has gone into it. ICOHP (more negative for a stronger covalent bond, and not a bond energy) and the bond order ICOBI come from our DFT code's own, still provisional projection, and compare only between bonds of the same elements. Bader's charges are left out where their basins are in doubt. Löwdin's depend on the projection, and show only trends.", "added_atoms": [{"atoms": "8 F, bonded to 1 Si", "height_over_those_Å": 0.63, "Bader_charge_e": -0.87, "Löwdin_charge_e": -0.47, "F–Si": {"length_Å": 1.583, "ICOHP_eV": -8.62, "ICOBI": 0.68}}, {"atoms": "8 H, bonded to 1 Si", "height_over_those_Å": 1.05, "Bader_charge_e": -0.65, "Löwdin_charge_e": -0.04, "H–Si": {"length_Å": 1.484, "ICOHP_eV": -6.16, "ICOBI": 0.94}}], "lowest_and_highest_added_atom_over_the_starting_top_Å": [-0.57, 2.98], "mean_distance_to_the_nearest_like_added_atom_Å": {"H": 2.49, "F": 2.54}, "the_surface's_atoms": [{"atoms": "1 Si, bonded to 2 F of the added atoms", "rise_Å": -0.21, "Bader_charge_e": [0.32, 1.56], "change_of_Löwdin_charge_e": 1.38, "back_bonds_an_atom": {"before": 3.0, "kept": 2.0, "broken": 1.0}, "kept_back_bonds": {"to": "Si", "length_Å": [2.385, 2.342], "ICOHP_eV": [-5.22, -5.87], "ICOBI": [0.904, 0.876]}}, {"atoms": "2 lifted Si, bonded to 3 F of the added atoms", "rise_Å": 2.51, "Bader_charge_e": [-0.35, 2.14], "change_of_Löwdin_charge_e": 1.49, "back_bonds_an_atom": {"before": 3.0, "kept": 0.0, "broken": 3.0, "new": {"Si": 1.0}}}, {"atoms": "6 Si, bonded to 1 H of the added atoms", "rise_Å": 0.11, "Bader_charge_e": [-0.1, 0.72], "change_of_Löwdin_charge_e": 0.05, "back_bonds_an_atom": {"before": 3.7, "kept": 3.0, "broken": 0.7}, "kept_back_bonds": {"to": "Si", "length_Å": [2.367, 2.353], "ICOHP_eV": [-5.35, -5.51], "ICOBI": [0.924, 0.934]}}, {"atoms": "1 Si, bonded to 2 H of the added atoms", "rise_Å": -0.14, "Bader_charge_e": [0.32, 1.44], "change_of_Löwdin_charge_e": 0.4, "back_bonds_an_atom": {"before": 3.0, "kept": 2.0, "broken": 1.0}, "kept_back_bonds": {"to": "Si", "length_Å": [2.385, 2.345], "ICOHP_eV": [-5.22, -5.56], "ICOBI": [0.904, 0.952]}}], "broken_back_bonds_in_the_cell": 6}, "levels_eV": {"about": "The edges are the highest filled and lowest empty levels on the mesh, from the vacuum over the top face. The whole slab's are often states of its untreated back. They are a thin slab's, which may be surface states, and aren't the bulk's ionisation energy or electron affinity.", "edges": {"r²SCAN+rVV10": {"before": {"whole_slab": [-5.34, -4.99]}, "after": {"whole_slab": [-6.23, -4.62]}}, "HSE06": {"before": {"whole_slab": [-5.5, -4.79]}, "after": {"whole_slab": [-6.55, -4.5]}}}, "rise_of_the_vacuum_level_over_the_held_atoms'_potential": {"r²SCAN+rVV10": 0.56, "RPBE": 0.6, "rev-vdW-DF2": 0.64, "HSE06": 0.65}}, "other_structures": {"others_that_r²SCAN+rVV10_relaxed_to_within_0.01_to_0.2_eV_a_cell": 1}, "structure": {"about": "Relaxed in r²SCAN+rVV10, in Cartesian Å, and without its 48 deepest atoms.", "cell": [[10.872, 0.0, 0.0], [0.0, 10.872, 0.0], [0.0, 0.0, 29.0]], "added": ["F 5.84 7.80 14.20", "F 1.08 3.30 13.93", "F 10.25 1.41 13.84", "F 9.60 3.76 13.10", "F 3.58 8.14 13.06", "F 5.29 9.99 13.02", "H 7.98 5.61 12.38", "H 2.58 0.13 12.36", "H 0.77 7.38 11.99", "F 4.49 3.67 11.96", "F 6.32 1.88 11.96", "H 9.94 9.10 11.91", "H 2.12 4.79 10.69", "H 8.79 0.59 10.67", "H 7.55 10.23 10.67", "H 3.36 6.02 10.66"], "others": ["Si 10.77 2.69 13.08", "Si 5.13 8.42 12.94", "Si 10.81 8.22 11.08", "Si 5.40 2.77 11.01", "Si 7.65 5.95 10.98", "Si 2.22 0.48 10.96", "Si 0.53 2.18 10.92", "Si 5.94 7.64 10.91", "Si 9.46 6.85 9.74", "Si 1.31 9.55 9.73", "Si 4.02 1.38 9.72", "Si 6.77 4.16 9.72", "Si 1.36 3.99 9.71", "Si 9.60 1.36 9.70", "Si 6.79 9.43 9.69", "Si 4.16 6.80 9.68", "Si 10.83 5.41 8.44", "Si 8.19 2.76 8.43", "Si 2.74 8.19 8.42", "Si 5.40 10.84 8.42", "Si 2.76 2.76 8.29", "Si 10.84 10.83 8.29", "Si 8.20 8.19 8.28", "Si 5.40 5.40 8.27"]}, "beyond_DFT": {"method": "The RPA is exact exchange and the random-phase approximation's correlation on PBEsol's orbitals, in our DFT code, as single points without spin on the r²SCAN+rVV10 structures, and rSE adds renormalised single excitations. The slabs have one shifted k-point, or 2×2 where that needed a large correction, and 10 Å or more of vacuum, and the response a cutoff of 200 eV, with our DFT code's own corrections for the mesh and that cutoff. A 2×2 mesh moved three such energies by at most 2%, and six with large corrections by 1 to 22% (about 0.02 eV at most). 400 eV moved three on Si(100) by about 1%. These values haven't been checked against measurements.", "k_mesh": "1×1", "reaction": "HF(g) → HF(surface, split or whole)", "mean_from_the_starting_surface_eV": {"RPA": -2.23, "RPA+rSE": -2.43}}, "run_times": ["r²SCAN+rVV10 relaxation of the starting surface in our DFT code, with other functionals' single points (72 atoms): 426 s on 16 vCPUs (AMD EPYC).", "r²SCAN+rVV10 relaxations of a gas in our DFT code, with other functionals' single points, 5 runs (1 to 5 atoms): 69 to 1,851 s each on 8 vCPUs (AMD EPYC).", "r²SCAN+rVV10 relaxations with the treatment undone, in our DFT code (72 atoms): 413 s on 16 vCPUs (AMD EPYC).", "r²SCAN+rVV10 relaxations of the surfaces that products leave behind, in our DFT code, with other functionals' single points, 2 runs (71 to 83 atoms): 1,084 to 1,899 s each on 16 vCPUs (AMD EPYC).", "HSE06 single points in our DFT code, from r²SCAN+rVV10's states, 2 runs (71 to 88 atoms): 52 to 81 s each on one H200.", "basin hopping on the learned potentials PET-MAD-XS and PET-MAD-S (1.6), 2 runs (88 atoms): 1,879 to 2,099 s each on 16 vCPUs (Intel Xeon).", "random changes to structures, with no calculation, 2 runs: 7 s each on 4 vCPUs (AMD EPYC).", "relaxations with a learned potential, and not DFT, 6 runs (88 atoms): 1 to 26 s each on one shared H100.", "r²SCAN+rVV10 relaxations of a coverage's candidates in our DFT code, with other functionals' single points (88 atoms): 1,335 s on 16 vCPUs (AMD EPYC).", "a look for atoms to remove, on the learned potential PET-MAD-S (1.6): 83 s on 16 vCPUs (AMD EPYC).", "the RPA on PBEsol's orbitals, in our DFT code, 3 runs (2 to 88 atoms): 10 to 41 s each on one H200."]}